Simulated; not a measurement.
{"formula": "Ba8Mg2Au", "space_group": "C2/m", "property": "Bader charges", "method": {"name": "r²SCAN, with Bader's analysis of the density", "program": "our DFT code", "known_error": "In our tests on over 100 crystals, our DFT code's and VASP's mean charges of an element differed by 0.01 e in the median, and by about 0.3 e at most, in perchlorates, where our DFT code's match a calculation with all the electrons."}, "notes": ["Sites are numbered by element in the order of the structure's list, and are given only where an element's atoms differ by 0.05 e or more.", "A Bader charge is not an oxidation state: in a salt it's usually smaller, and in an alloy it also counts how the atoms share the space.", "Our own script averages the atoms' charges, and gives any maximum of the density on a bond between two like atoms of a non-metal or metalloid to those atoms.", "The values leave out spin–orbit coupling.", "The remaining notes are on the crystal's structure and ground state.", "r²SCAN can give a metal moments that are too large, or that the real one lacks, and can choose the wrong order."], "caution": "Some of these results are doubtful; see the notes after them.", "values": {"mean_charges_e": null}, "structure": {"cell": {"a": 21.944, "b": 6.192, "c": 8.197, "beta": 107.08}, "sites": [["Ba", "4i", 0.0911, 0, 0.4115], ["Ba", "4i", 0.1454, 0, 0.9501], ["Ba", "4i", 0.2889, 0, 0.709], ["Ba", "4i", 0.4782, 0, 0.2052], ["Mg", "4i", 0.3166, 0, 0.2781], ["Au", "2a", 0, 0, 0]], "relaxed_in": "r²SCAN", "starting_structure": "a calculated one from the Alexandria database"}, "ground_state": {"method": "r²SCAN", "program": "our DFT code", "energy_above_hull_meV_per_atom": 37, "magnetic_order": "ferromagnetic", "kind_of_order_is_decided_in_this_method": false}, "notes_on_the_results": {"notes": ["A run for this analysis departs from the ground state's: a moment differs by 0.74 μB. So one of the two isn't converged, or they are in different states. For that reason its figures, which follow, don't count as the crystal's values.", "Bader charges, in e, as each element's mean: Ba +0.70, Mg −1.67 and Au −2.24.", "Where an element's atoms differ, their charges by site are: Ba1 +0.65, Ba2 +0.77, Ba3 +0.69 and Ba4 +0.68.", "The atoms' regions have mean volumes, in Å³, of: Ba 43.3, Mg 65.0 and Au 56.3."]}, "run_times": {"this_property": ["Our DFT code, r²SCAN single point with Bader charges (11 atoms, 200 k-points, spin-polarised): 18 min on 16 vCPUs (AMD EPYC)."]}}